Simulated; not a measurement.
{"formula": "Cs2Al2As2O7", "space_group": "Imm2", "property": "surface energy and band edges", "of": {"face": "(1 1 0)", "termination": "half a plane of CsO2, with As at 0.97 Å beneath it as cut"}, "method": {"name": "r²SCAN on a slab, with HSE06 for the band edges that are marked so", "program": "dft", "known_error": "In our tests on ten faces, ionisation energies were on average 0.4 eV off in HSE06 and 0.8 in r²SCAN, and up to 1.1 and 1.7 too low (MgO), and seven faces' affinities 0.3 and 0.4 eV off on average, and up to 0.9 and 1.2; the surface energy is untested."}, "notes": ["The band edges are the crystal's own, and leave out the face's states in the gap.", "The cut leaves half of one plane on each side, and a face that ends in a whole plane can have very different values.", "The cut breaks 15.7 Cs–O (3.14 to 3.94 Å), 3.9 Cs–As (3.96 Å), 2.0 Al–O (1.77 Å) and 2.0 As–O (1.77 Å) bonds per nm², for the two new faces together.", "The slab is bare and stoichiometric. A learned potential (PET-OMat) chose its cut and starting positions, from which r²SCAN relaxed it, with its middle held. A reconstruction may have been missed.", "The remaining notes are on the crystal's structure and ground state.", "The gap in r²SCAN is typically 20 to 30% too narrow, by our tests."], "caution": "Some of these results are doubtful; see the notes after them.", "structure": {"cell": {"a": 5.485, "b": 10.058, "c": 8.894}, "sites": [["Cs", "2a", 0, 0, 0], ["Cs", "2b", 0, 0.5, 0.1463], ["Al", "4d", 0, 0.162, 0.406], ["As", "4d", 0, 0.2984, 0.7269], ["O", "2a", 0, 0, 0.3429], ["O", "4d", 0, 0.1608, 0.6049], ["O", "8e", 0.2433, 0.2464, 0.8437]], "relaxed_in": "r²SCAN", "starting_structure": "a calculated one from the Materials Project", "slab": {"atoms": 130, "thickness_A": 24.1, "surface_cell": {"a": 8.89, "b": 11.46, "gamma": 90.0}}}, "values": {"surface_energy_J_per_m2": 1.03, "ionisation_energy_eV": 5.69, "electron_affinity_eV": 1.63, "ionisation_energy_hse06_eV": 6.19, "electron_affinity_hse06_eV": 1.35, "gap_at_face_eV": 1.18, "filled_surface_states_above_valence_top_eV": 1.12, "empty_surface_states_below_conduction_bottom_eV": 1.77, "tensile_surface_stress_averaged_over_directions_N_per_m": 0.7, "outer_atoms_move_out_from_slab_middle_A": {"O": {"least": -0.43, "greatest": -0.33}, "Cs": 0.19}}, "ground_state": {"method": "r²SCAN", "program": "dft", "energy_above_hull_meV_per_atom": 0, "magnetic_order": "none"}, "notes_on_the_results": {"notes": ["Relaxing moves Cs atoms by up to 1.2 Å, so the values are of a face that has rearranged, and may no longer end as it was cut.", "The face's states suggest that broken As–O bonds are left dangling, and a face that rebonds can have a far lower energy and other band edges.", "Another cut of this face gives 0.91 J/m², as the mean of its two sides.", "Another cut of this face, which the learned potential puts about as low or lower, wasn't calculated to the end or failed a check."]}, "run_times": {"this_property": ["The learned potential PET-OMat, first guess at the structure, which DFT may not use (13 atoms): 15 s on 4 vCPUs (AMD EPYC).", "The learned potential PET-OMat, screening and relaxations of candidate slabs, 3 runs (at most 128 atoms): from 2.8 min (1 face) to 19 min (12 faces) on 16 vCPUs (AMD EPYC), summing to 27 min.", "r²SCAN single point, 35 runs: from 13 s (52 atoms, 6 k-points, cell with vacuum) to 9.1 min (130 atoms, 32 k-points, cell with vacuum) on 16 vCPUs (AMD EPYC), summing to 53 min.", "r²SCAN single point, 8 runs: from 10 s (13 atoms, 4×4×4 k-mesh) to 34 s (26 atoms, 40 k-points) on 4 vCPUs (AMD EPYC), summing to 3.3 min.", "r²SCAN relaxation in a fixed cell, 14 runs (cell with vacuum): from 26 s (52 atoms, 6 k-points, 5 steps) to 4.6 min (78 atoms, 20 k-points, 9 steps) on 16 vCPUs (AMD EPYC), summing to 24 min.", "r²SCAN single point with band energies, 6 runs (cell with vacuum): from 55 s (52 atoms, 12 k-points, bands at 22 k-points) to 5.3 min (78 atoms, 48 k-points, bands at 17 k-points) on 16 vCPUs (AMD EPYC), summing to 20 min.", "r²SCAN single point with band energies (13 atoms, 32 k-points, bands at 1 k-point): 10 s on 4 vCPUs (AMD EPYC).", "HSE06 single point with band energies (13 atoms, 32 k-points, bands at 2 k-points): 51 s on 16 vCPUs (Intel Xeon).", "HSE06 single point, 6 runs (cell with vacuum): from 65 s (39 atoms, 6 k-points) to 2.8 min (78 atoms, 4 k-points) on 16 vCPUs (AMD EPYC), summing to 13 min.", "Together these used 37 vCPU-hours.", "These runs were for 9 cuts of its faces together."]}}